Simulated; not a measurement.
{"formula": "KCrGeS3", "space_group": "P2_1/m", "property": "refractive index and optical absorption", "method": {"name": "r²SCAN by independent particles, moved to HSE06's gap, without excitons, local fields, phonons or spin–orbit coupling", "program": "dft", "known_error": "We have no test on magnets, and in our tests on 54 other crystals with direct gaps over 1.2 eV, it missed the refractive index measured below the gap by 3% on average."}, "notes": ["In a magnet one shift for all transitions is crude, and those within an ion's own shell, which colour many such crystals, are missing.", "HSE06 can open a false gap in a magnetic chalcogenide, pnictide or intermetallic compound of V, Cr, Fe, Co or Ni that is really a metal, or make a real gap far too wide: in one of our tests three times the measured one.", "The onsets share the error of HSE06's gap. In our tests on 44 magnetic insulators of 3d metals, HSE06 missed the measured gap, mostly an edge of absorption, by 0.7 eV on average, and was usually too wide.", "Coordinates of k are in the reciprocal axes of the conventional cell.", "The remaining notes are on the crystal's structure and ground state.", "r²SCAN can choose the wrong magnetic order, or give one to a crystal that really has none."], "caution": "Some of these results are doubtful; see the notes after them.", "values": {"refractive_index_at_long_wavelengths": 2.71, "electronic_permittivity": 7.32, "refractive_index_at_589_nm": 3.06, "refractive_index_at_589_nm_by_polarisation": {"at 19° from c": 2.57, "at 41° from a": 3.18, "along b": 3.38}, "birefringence_at_long_wavelengths": 0.606, "birefringence_at_589_nm": 0.817, "abbe_number": null, "onset_of_direct_absorption_at_1_per_μm_eV": 1.66, "onset_above_band_gap_eV": 0.29, "onset_of_direct_absorption_at_10_per_μm_eV": 2.62, "direct_absorption_at_589_nm_per_μm": 8.6, "efficiency_of_an_ideal_solar_cell_0.5_μm_thick_by_direct_absorption_percent": 23.4}, "structure": {"cell": {"a": 7.904, "b": 3.633, "c": 10.229, "beta": 111.22}, "sites": [["K", "2e", 0.2087, 0.25, 0.2475], ["Cr", "2e", 0.6234, 0.25, 0.1501], ["Ge", "2e", 0.144, 0.25, 0.5604], ["S", "2e", 0.1468, 0.25, 0.7869], ["S", "2e", 0.5952, 0.25, 0.9104], ["S", "2e", 0.6401, 0.25, 0.3962]], "relaxed_in": "r²SCAN", "starting_structure": "a calculated one from the Open Quantum Materials Database"}, "ground_state": {"method": "r²SCAN", "program": "dft", "energy_above_hull_meV_per_atom": 41, "magnetic_order": "ferromagnetic", "kind_of_order_is_decided_in_this_method": false}, "notes_on_the_results": {"notes": ["Every transition is moved up by 0.49 eV, which makes the least direct gap 1.64 eV, as in HSE06. The band gap in HSE06 is 1.37 eV, and without phonons nothing is absorbed between the two.", "The transition across r²SCAN's least direct gap, at a point near k = (0, 0.08, 0.49), is weak: its Kane energy 2|p|²/m is 0.12 eV, as a mean over polarisations. The first transition at that point whose mean Kane energy is 1 eV or more lies 1.08 eV higher.", "Some polarisation reaches 1 per μm at 1.64 eV, and at 2.18 eV all of them do, a spread of 0.54 eV. The first polarisation lies along b and the last at 29° from c, 90° apart.", "Up to 9 eV, the mean ε₂, smoothed by 0.1 eV, has peaks of 2.3 at 2.1 eV, 7.4 at 3.0 eV, 7.6 at 4.1 eV and 8.3 at 5.4 eV.", "Light of 589 nm lies above the direct gap, so the index there is the real part of a complex one, which we haven't tested and which can change fast with the wavelength. The mean index rises by 0.2298 from 656 to 486 nm, for an Abbe number of 8.9, which doesn't count, since the crystal absorbs at or near those wavelengths.", "Sunlight (AM1.5G) offers 34.0 mA/cm² above the band gap of 1.37 eV, of which a film 500 nm thick on a mirror, with no reflection at its front, absorbs 23.8 by direct transitions. With only the radiative loss of a perfect absorber with that gap, a film's efficiency would be 23.4%.", "The remaining notes are on the crystal's structure and ground state.", "The magnetic order is undecided, since the lowest states are too close to rank with confidence.", "Without a U, the gap in r²SCAN of a compound with moments on an open d shell can be several times too narrow."]}, "run_times": {"this_property": ["HSE06 single point with band energies (12 atoms, 30 k-points, bands at 10 k-points, spin-polarised): 35 s on 16 vCPUs (Intel Xeon).", "PBEsol+U single point (12 atoms, 12 k-points, spin-polarised): 7 s on 4 vCPUs (Intel Xeon).", "HSE06 single point (12 atoms, 30 k-points, spin-polarised): 25 s on 16 vCPUs (Intel Xeon).", "r²SCAN single point with independent-particle optics (12 atoms, 144 k-points, 72-point k-mesh for the optics, 120 bands, k·p interpolation between the k-points, spin-polarised): 29 s on 16 vCPUs (Intel Xeon).", "r²SCAN single point with independent-particle optics (12 atoms, 144 k-points, 1 k-point for the optics, 28 empty bands, spin-polarised): 27 s on 16 vCPUs (Intel Xeon).", "Together these used 31 vCPU-minutes."]}}